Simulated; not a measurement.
{"formula": "SrY2Si3O10", "space_group": "P-1", "property": "point defect", "of": {"defect": "N on O's site", "site": ["O", "2i", 0.2397, 0.8859, 0.4883]}, "method": {"name": "DD-RSH-CAM supercell at one k-point, with the atoms held where r²SCAN left them after a search in PBEsol, and corrected for its size", "program": "VASP 6.6.1, with our DFT code for the band gap and the permittivities, and pydefect 0.10.1 for the correction", "known_error": "Four deep acceptors' levels were 0.4 to 1.2 eV deeper than measured."}, "notes": ["Only the nearest neighbours are listed, so longer bonds may be left out.", "The remaining notes are on the crystal's structure and ground state.", "The gap in r²SCAN is typically 20 to 30% too narrow, by our tests."], "caution": "Some of these results are doubtful; see the notes after them.", "structure": {"cell": {"a": 6.763, "b": 6.901, "c": 9.281, "alpha": 72.31, "beta": 86.39, "gamma": 88.05}, "sites": [["Sr", "2i", 0.0977, 0.4057, 0.3179], ["Y", "2i", 0.3406, 0.237, 0.6903], ["Y", "2i", 0.3609, 0.7458, 0.9927], ["Si", "2i", 0.1651, 0.8583, 0.3319], ["Si", "2i", 0.1726, 0.2272, 0.0412], ["Si", "2i", 0.3791, 0.755, 0.6273], ["O", "2i", 0.0303, 0.2781, 0.618], ["O", "2i", 0.0329, 0.7088, 0.0371], ["O", "2i", 0.1153, 0.0855, 0.2195], ["O", "2i", 0.2397, 0.8859, 0.4883], ["O", "2i", 0.2698, 0.5445, 0.7169], ["O", "2i", 0.3184, 0.3994, 0.0656], ["O", "2i", 0.3226, 0.1029, 0.9546], ["O", "2i", 0.3308, 0.7427, 0.2506], ["O", "2i", 0.3862, 0.8945, 0.7404], ["O", "2i", 0.4116, 0.2929, 0.4482]], "relaxed_in": "r²SCAN", "starting_structure": "a measured one from the Crystallography Open Database"}, "values": {"host_band_gap_eV": 8.85, "stable_charges": [3, 2, 1, 0, -1], "transition_levels": [{"charges": "+3/+2", "above_valence_band_eV": 0.93, "below_conduction_band_eV": 7.92}, {"charges": "+2/+1", "above_valence_band_eV": 2.35, "below_conduction_band_eV": 6.51}, {"charges": "+1/0", "above_valence_band_eV": 3.0, "below_conduction_band_eV": 5.85}, {"charges": "0/-1", "above_valence_band_eV": 4.25, "below_conduction_band_eV": 4.6}]}, "ground_state": {"method": "r²SCAN", "program": "our DFT code", "energy_above_hull_meV_per_atom": 0, "magnetic_order": "none"}, "notes_on_the_results": {"notes": ["Charges from +3 to −1 were calculated, in a supercell of 64 atoms whose images lie 9.5 Å apart. There, at one mean-value k-point, away from Γ, VASP relaxed 19 defect structures with PBEsol, and then, with r²SCAN, the best at each charge that the defect held. A relaxation stops, often at its first step in the second functional, once it is predicted to gain under 4 meV more in the first or 8 meV in the second, and that gain is counted. One that runs out of steps may have up to 50 meV left. The size correction (after Kumagai and Oba) uses a static permittivity of 8.7 to 11.2 by axis. Of three sites it is on the one that is lowest at a charge of −1, by 0.18 and 0.75 eV in PBEsol. Its other charges were started only there, and on another site its levels may differ. Of the ten sites that O has, only three were calculated.", "VASP then ran DD-RSH-CAM on five of the defect's structures and on the perfect cell, with the atoms held. Those are the states that were stable in r²SCAN or might become so, and the hybrid hasn't tested any other charge. The valence-band top is the perfect cell's highest level, moved by r²SCAN's step from its k-point to the true top, and the gap of 8.9 eV is DD-RSH-CAM's by our DFT code. DD-RSH-CAM's share of exact exchange falls from 100% at short range to 33% at long range, which is the inverse of the crystal's electronic permittivity, and is half way between at 0.3 Å.", "As the Fermi level rises through the gap, the defect's charge goes from +3 to +2, then +1, then 0, then −1. (+3/+2) lies 0.93 eV above the valence-band top and 7.92 eV below the conduction-band bottom. (+2/+1) lies 2.35 eV above the valence-band top and 6.51 eV below the conduction-band bottom. (+1/0) lies 3.00 eV above the valence-band top and 5.85 eV below the conduction-band bottom. (0/−1) lies 4.25 eV above the valence-band top and 4.60 eV below the conduction-band bottom.", "Counting from the valence-band top, the study from r²SCAN's energies, in HSE06's gap of 6.8 eV, has (+2/+1) at 0.94 eV; (+1/0) at 1.58 eV; (0/−1) at 2.69 eV. That puts (+2/+1) 5.88 eV, (+1/0) 5.23 eV and (0/−1) 4.13 eV below HSE06's conduction-band bottom.", "At a charge of −1, it has 2 Si at 1.66 Å, where O had 2 Si at 1.63 to 1.66 Å. At a charge of 0, with one unpaired electron and 77% of the atoms' spin on one N, it has 2 Si at 1.72 Å, where O had 2 Si at 1.63 to 1.66 Å. At a charge of +1, it has 1 O at 1.51 Å and 2 Si at 1.77 Å, where O had 2 Si at 1.63 to 1.66 Å, and lies 0.5 Å off the site, and one O atom has moved 1.0 Å towards the defect's site. At a charge of +2, with one unpaired electron and 72% of the atoms' spin on one N, it has 1 O at 1.40 Å and 1 Si at 1.85 Å, where O had 2 Si at 1.63 to 1.66 Å (of which 1 Si is now 1.87 Å away), and lies 0.5 Å off the site, and one O atom has moved 1.1 Å towards the defect's site. At a charge of +3, it has 1 O at 1.24 Å and 1 Si at 1.83 Å, where O had 2 Si at 1.63 to 1.66 Å (of which 1 Si is now 1.90 Å away), and one O atom has moved 1.5 Å towards the defect's site.", "At a charge of +3, DD-RSH-CAM leaves a force of 3.1 eV/Å, net of any in the perfect cell, on an atom, so that state might gain up to some tenths of an eV by relaxing.", "In the study in r²SCAN, the last hole at a charge of +3 and +2 is bound hardly more deeply, if at all, than one that traps itself in the perfect crystal, which gains 1.02 eV with its self-interaction avoided. So it may belong or pass to the host, and those charges may not be stable. In our tests on nine oxides of Zn, Cd or main-group metals, DD-RSH-CAM's gap was always wider than the measured one, by 0.7 eV on average. So this gap may be too wide, and levels may lie nearer one edge or both than is given."]}, "run_times": {"this_property": ["Our DFT code, r²SCAN DFPT permittivity and Born charges with their ground state (32 atoms, 24 k-points, further k-points of its own for the field's response): 33 s on 16 vCPUs (AMD EPYC).", "Our DFT code, RPA@r²SCAN dielectric matrix at one q-point with its ground state (32 atoms, 2 k-points, 1,718 empty bands, 150 eV screening cutoff): 70 s on 16 vCPUs (AMD EPYC).", "Our DFT code, DD-RSH-CAM single point (32 atoms, 18 k-points): 2.8 min on 16 vCPUs (AMD EPYC).", "Our DFT code, DD-RSH-CAM's screened stand-in single point with band energies (32 atoms, 18 k-points, bands at 1 k-point): 3.4 min on 16 vCPUs (AMD EPYC).", "Our DFT code, r²SCAN single point (32 atoms, 24 k-points): 6 s on 16 vCPUs (AMD EPYC).", "Our DFT code, HSE06 single point with band energies (32 atoms, 18 k-points, bands at 1 k-point): 2.8 min on 16 vCPUs (AMD EPYC).", "Our DFT code, r²SCAN single point with band energies (32 atoms, 54 k-points, bands at 4 k-points): 13 s on 16 vCPUs (Intel Xeon).", "Our DFT code, r²SCAN DFPT Γ-point phonons, permittivity and Born charges with their ground state (32 atoms, 24 k-points, further k-points of its own for the field's response): 86 s on 16 vCPUs (AMD EPYC).", "pydefect, finite-size charge corrections, 24 runs: 2 to 3 s each on 4 vCPUs, summing to 52 s.", "Its runs, timed or not, include those on the perfect crystal, and the semilocal search for the defect's structures."]}}